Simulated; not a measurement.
{"fragment": "Hf(HCl)(NH2)", "formula": "HfH3NCl", "face": "HfN(100)", "about": "Part of a network of reactions for the thermal atomic layer deposition of HfN on itself. The slab was cut from the crystal at rev-vdW-DF2's lattice (a = 4.529 Å), and is 6.9 Å thick, with its lowest 50% of atoms held and Hf and N outermost. In rev-vdW-DF2 it had the lowest surface energy of 6 endings with the film's own formula, of 6 low-index faces that aren't polar, each in its smallest cell. In rev-vdW-DF2's tests of this slab with Cl, CO and an adatom, a finer k-mesh than the energies' moved an energy of adsorption by up to 0.02 eV (1.1%), a wider cell (where the site was the same) by 0.01 eV (0.6%), and more held layers by 0.07 eV (3.0%), where the percentages are of those energies' mean size. Its low work function can bring the program's warning of density in the vacuum, but 7.5 Å more vacuum moved the energies of NH₃, NH₂ and Br by at most 0.001 eV (0.1% of their binding). Vibrations are taken on a rigid slab, so by the reduced mass the stretch of a bond to one of its N, other than H's, can be a quarter or more too low.", "method": "Plane-wave PAW DFT. rev-vdW-DF2 made the structures and vibrations, from starts that learned potentials proposed, and r²SCAN+rVV10, optB88-vdW and RPBE are single points on those structures. optB88-vdW is close kin to rev-vdW-DF2, so their agreement shows little, and RPBE has no dispersion, so it binds large fragments too weakly. A star marks what is adsorbed. Each fragment is alone in its cell on a clean face, where a film that grows is crowded and rough. Energies are electronic, with no zero-point energy unless they say so. The slab is Hf40N40, with its lowest 40 atoms held, in a cell of 1.03 nm² by 25 Å, with a dipole correction. Its k-mesh is 2×2 shifted for structures and 3×3 for energies, which are extrapolated from a Gaussian smearing of 0.2 eV. Each energy had a search for lower electronic states. rev-vdW-DF2's also tested for a magnet, and the other methods have spin only where it found one. Free molecules and solids were relaxed in rev-vdW-DF2 too, in cells and meshes of their own, and each method has one cutoff for them and the slab. Atoms count as bonded within 1.22 times the sum of their covalent radii plus 0.1 Å, and hollows of different stacking aren't told apart. Wavenumbers are with the slab held still, so by the reduced mass the stretch of a bond to one of its atoms is too low, by up to about half where that atom is much the lighter.", "search": "The learned potential PET-MAD relaxed 112 starts, which were made by docking it at random sites. It then tried 64 changes to the lowest. Another learned potential relaxed 144 more starts. DFT relaxed 2 of the proposed structures.", "known_errors": ["Against 9 binding energies of H, O and small molecules on Ru, Rh and Ir, derived from measurements, the mean absolute error was 0.33 eV (29% of the mean size) in rev-vdW-DF2, 0.49 (43%) in r²SCAN+rVV10, 0.33 (29%) in optB88-vdW and 0.29 (25%) in RPBE. In rev-vdW-DF2, all of them were too strong. RPBE's error is mostly that of NH₃ and two alkanes, which it binds too weakly or not at all. In rev-vdW-DF2, 7 differences between them of over 0.2 eV (0.61 on average) were 25% off, and 100% had the right sign. So rev-vdW-DF2 missed our pass mark (0.2 eV and 25%, with differences under 50% off and 85% right in sign). Trends between faces are barely tested. No measured case had a halogen, a precursor or a large ligand, or was on Mo or a compound.", "In all 26 whole reactions that were checked against tabulated enthalpies (of metal halides, carbonyls and RuO₄), all four methods put the way from the gaseous precursor to the film too far uphill, by a mean 1.6 to 1.9 eV a molecule (47% to 57% of the mean size). Their spread doesn't show this error, and how it's shared among the steps is unknown.", "A random 75 early fragments were searched again, about three times as hard and from another seed. In rev-vdW-DF2 that found a state over 0.1 eV lower (3% of a mean formation energy) in 6 of them, by at most 0.8 eV. The larger ones among them had had about 50 to 65 starts on PET-MAD, where later ones have 112."], "first_starts_that_became_something_else_on_PET-MAD": {"Hf(NH2)Cl* + H*": 71, "HfH(NH2)Cl*": 19, "Hf(NH3)Cl*": 3, "HfCl* + NH3*": 1}, "outcome": "No minimum was found in which it stays whole. In rev-vdW-DF2 the lowest of its starts relaxed to Hf(NH2)Cl* + H*.", "run_times": ["a search for a fragment's poses with the learned potential PET-MAD (86 atoms): 586 s on 16 vCPUs (AMD EPYC).", "relaxations with a learned potential, and not DFT (86 atoms): 30 s on one shared H100.", "rev-vdW-DF2 relaxation of a slab, 3 runs (80 to 86 atoms): 41 to 1,035 s each on 16 vCPUs (AMD EPYC).", "rev-vdW-DF2 single point on a slab, with a search for lower electronic states, 2 runs (80 atoms): 50 to 641 s each on 16 vCPUs (AMD EPYC, Intel Xeon).", "r²SCAN+rVV10 single point on a slab, with a search for lower electronic states (80 atoms): 185 s on 16 vCPUs (AMD EPYC).", "optB88-vdW single point on a slab, with a search for lower electronic states (80 atoms): 68 s on 16 vCPUs (AMD EPYC).", "RPBE single point on a slab, with a search for lower electronic states (80 atoms): 60 s on 16 vCPUs (AMD EPYC)."]}